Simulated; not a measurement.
{"formula": "V2GeN", "space_group": "P6_3/mmc", "property": "relaxed structure and formation energy", "method": {"name": "r²SCAN", "program": "dft", "known_error": "On magnetic metals in our tests, it missed measured formation enthalpies by 0.08 eV per atom and volumes by 2% on average. Its competing phases and elements may have used any of our builds. Put on one zero, their energies agreed within 0.13 meV per atom in nine of ten, but about one magnetic run in fifty ended in another state."}, "notes": ["A learned potential took the relaxation's first steps, and DFT finished it. No distortion of lower symmetry was looked for, except any that an order of spins or orbitals brings, so the crystal may be unstable against one.", "The hull is built from a list of measured and predicted phases of these elements, in the same method. Most of those were relaxed by a learned potential and then loosely by DFT, which in a few left the potential's cell as it was.", "In our tests the cohesive energies of 22 transition metals missed by 0.4 eV per atom on average, and a compound carries its elements' errors in proportion.", "The states at the Fermi level are averaged over about 0.1 eV.", "The formation energy is relative to bcc V, diamond Ge and N₂ molecules.", "Our list of phases has no other structure of this formula, so none was compared.", "r²SCAN can give a metal moments that are too large, or that the real one lacks, and can choose the wrong order."], "values": {"formation_energy_eV_per_atom": -0.811, "energy_above_hull_meV_per_atom": 48, "cohesive_energy_eV_per_atom": 5.31, "band_gap_eV": 0.0, "states_at_fermi_level_per_eV_per_atom": 0.42, "unenhanced_sommerfeld_coefficient_mJ_per_K2_per_mol_of_atoms": 0.99, "density_g_per_cm3": 6.58, "volume_Å3_per_atom": 11.9, "magnetic_order": "antiferromagnetic", "kind_of_order_is_decided_in_this_method": true, "net_moment_μB_per_formula_unit": 0.0, "dimensions_of_bonding": 3, "is_polar": false, "nearest_neighbours_Å": {"V–N": 2.02, "V–Ge": 2.65}, "neighbours": {"V": "3 N at 2.02 Å, 3 Ge at 2.65 Å and 9 V (3 at 2.71 and 6 at 3.00 Å)", "Ge": "6 V at 2.65 Å and 6 Ge at 3.00 Å [anticuboctahedron]", "N": "6 V at 2.02 Å [NV₆ octahedron, angles 84 to 96°]"}, "lowest_mixture_of_other_formulas": [{"formula": "V10Ge6N", "space_group": "P-31m", "share_of_atoms": 0.472, "formation_energy_eV_per_atom": -0.543, "structure_is_by_analogy": true}, {"formula": "VN", "space_group": "P-6m2", "share_of_atoms": 0.444, "formation_energy_eV_per_atom": -1.355, "structure_is_from": "the Materials Project"}, {"formula": "Ge", "share_of_atoms": 0.083}], "energy_above_that_mixture_meV_per_atom": 48}, "measured": ["Measured: band gap 0 eV (metallic, no gap)."], "structure": {"cell": {"a": 3.001, "c": 12.208}, "sites": [["V", "4f", "1/3", "2/3", 0.5852], ["Ge", "2c", "1/3", "2/3", 0.25], ["N", "2a", 0, 0, 0]], "relaxed_in": "r²SCAN", "before_relaxation": {"source": "a calculated one, made by putting other elements into a structure from the Materials Project or the Crystallography Open Database and relaxing it with the learned potential PET-OMat", "space_group": "P6_3/mmc", "cell": {"a": 3.011, "c": 12.023}, "sites": [["V", "4f", "1/3", "2/3", 0.5855], ["Ge", "2c", "1/3", "2/3", 0.25], ["N", "2a", 0, 0, 0]]}}, "notes_on_the_results": {"notes": ["Through its 3 N, V shares edges with 3 V, and corners with 9 V (V–N–V 96 to 180°). That count leaves out Ge.", "The relaxed crystal is itself among the listed phases, one from OQMD."]}, "run_times": {"relaxation_and_ground_state": ["r²SCAN single point, 2 runs (8 atoms, spin-polarised): 9 s (128 k-points) and 25 s (1,156 k-points) on 4 vCPUs (Intel Xeon).", "r²SCAN relaxation (8 atoms, 588 k-points, spin-polarised, 7 steps): 27 s on 4 vCPUs (Intel Xeon 6975P-C).", "r²SCAN single point, 14 runs: from 6 s (8 atoms, 784 k-points, spin-polarised, light settings) to 48 s (16 atoms, 392 k-points, spin-polarised, light settings) on 4 vCPUs, summing to 4.8 min.", "r²SCAN relaxation, 5 runs (spin-polarised): from 15 s (8 atoms, 432 k-points, 6 steps) to 4.6 min (16 atoms, 273 k-points, 15 steps) on 4 vCPUs (Intel Xeon), summing to 6.1 min.", "r²SCAN single point with band energies (8 atoms, 1,024 k-points, bands at 216 k-points, spin-polarised): 47 s on 4 vCPUs (Intel Xeon 6975P-C).", "Together these used 51 vCPU-minutes."]}}